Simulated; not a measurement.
{"formula": "Rh2PtSn2", "space_group": "Cmc2_1", "property": "relaxed structure and formation energy", "method": {"name": "r²SCAN", "program": "our DFT code", "known_error": "On alloys and other crystals with few anions or none in our tests, it missed measured formation enthalpies by 0.05 eV per atom and volumes by 1.5% on average. Its competing phases and elements may have used any of our builds. Put on one zero, their energies agreed within 0.13 meV per atom in nine of ten, but about one magnetic run in fifty ended in another state."}, "notes": ["A learned potential took the relaxation's first steps, and DFT finished it. No distortion of lower symmetry was looked for, except any that an order of spins or orbitals brings, so the crystal may be unstable against one.", "The values with spin–orbit coupling rest on a further run, with no atom moved. All the others leave it out. In our tests on six compounds, our DFT code and VASP differed by 0.01 eV per atom on average in the coupling's effect on the formation energy.", "The hull is built from a list of measured and predicted phases of these elements, in the same method. Most of those were relaxed by a learned potential and then loosely by DFT, which in a few left the potential's cell as it was.", "In our tests the cohesive energies of 22 transition metals missed by 0.4 eV per atom on average, and a compound carries its elements' errors in proportion.", "The states at the Fermi level are averaged over about 0.1 eV.", "A label such as Rh1 counts that element's sites, in the structure's order.", "The formation energy is relative to fcc Rh, fcc Pt and grey Sn.", "Our list of phases has no other structure of this formula, so none was compared.", "r²SCAN puts grey tin, the reference for Sn, about 0.1 eV per atom too far below white tin, the metal (against the real difference in Mehl et al., arXiv:2010.07168). So a metal's formation energy can be about 0.1 eV too high for each Sn atom, as our fit to measured intermetallics also finds, with a wide scatter. That changes its energy above the hull only where elemental Sn is a competing phase."], "structure": {"cell": {"a": 4.145, "b": 14.512, "c": 5.663}, "sites": [["Rh", "4a", 0, 0.0202, 0], ["Rh", "4a", 0, 0.1756, 0.3925], ["Pt", "4a", 0, 0.3838, 0.2215], ["Sn", "4a", 0, 0.2053, 0.9144], ["Sn", "4a", 0, 0.4297, 0.7565]], "relaxed_in": "r²SCAN", "before_relaxation": {"source": "a calculated one from the Alexandria database", "space_group": "Cmc2_1", "cell": {"a": 4.189, "b": 14.662, "c": 5.688}, "sites": [["Rh", "4a", 0, 0.0199, 0], ["Rh", "4a", 0, 0.1761, 0.3967], ["Pt", "4a", 0, 0.385, 0.2223], ["Sn", "4a", 0, 0.2053, 0.9125], ["Sn", "4a", 0, 0.4284, 0.7546]]}}, "values": {"formation_energy_eV_per_atom": -0.397, "energy_above_hull_meV_per_atom": 70, "cohesive_energy_eV_per_atom": 5.01, "band_gap_eV": 0.0, "states_at_fermi_level_per_eV_per_atom": 0.42, "unenhanced_sommerfeld_coefficient_mJ_per_K2_per_mol_of_atoms": 0.99, "density_g_per_cm3": 12.45, "volume_Å3_per_atom": 17.03, "magnetic_order": "none", "formation_energy_with_spin_orbit_eV_per_atom": -0.379, "band_gap_with_spin_orbit_eV": 0.0, "states_at_fermi_level_with_spin_orbit_per_eV_per_atom": 0.43, "dimensions_of_bonding": 3, "is_polar": true, "nearest_neighbours_Å": {"Rh–Sn": 2.63, "Pt–Sn": 2.68}, "neighbours": {"Rh1": "5 Sn (2 at 2.63, 1 at 2.73 and 2 at 2.81 Å), 4 Rh (2 at 2.89, 1 at 2.91 and 1 at 3.17 Å) and 4 Pt (2 at 2.95 and 2 at 3.13 Å)", "Rh2": "6 Sn at 2.69 to 2.99 Å, 2 Rh at 2.91 and 3.17 Å and 3 Pt (2 at 2.92 and 1 at 3.17 Å)", "Pt": "6 Sn (4 at 2.68 to 2.72 and 2 at 3.10 to 3.12 Å) and 7 Rh at 2.92 to 3.17 Å", "Sn1": "3 Pt (2 at 2.68 and 1 at 3.12 Å), 5 Rh at 2.70 to 2.99 Å and 3 Sn (1 at 3.38 and 2 at 3.45 Å)", "Sn2": "6 Rh (2 at 2.63, 2 at 2.69 and 2 at 2.81 Å), 3 Pt (1 at 2.71, 1 at 2.72 and 1 at 3.10 Å) and 5 Sn (1 at 3.38, 2 at 3.45 and 2 at 3.49 Å)"}, "lowest_mixture_of_other_formulas": [{"formula": "RhPtSn2", "space_group": "P-3m1", "share_of_atoms": 0.48, "formation_energy_eV_per_atom": -0.565, "structure_is_by_analogy": true}, {"formula": "Rh2Sn", "space_group": "Pnma", "share_of_atoms": 0.36, "formation_energy_eV_per_atom": -0.373, "structure_is_from": "the Materials Project"}, {"formula": "Pt2RhSn", "space_group": "P4/mmm", "share_of_atoms": 0.16, "formation_energy_eV_per_atom": -0.384, "structure_is_from": "OQMD"}], "energy_above_that_mixture_meV_per_atom": 70}, "notes_on_the_results": {"notes": ["No lower state came from starting with parallel or opposed spins."]}, "run_times": {"relaxation_and_ground_state": ["The learned potential PET-MAD, first guess at the structure, which DFT may not use (10 atoms): 9 s on 4 vCPUs (AMD EPYC).", "Our DFT code, r²SCAN single point, 8 runs (10 atoms): from 10 s (200 k-points, light settings) to 30 s (560 k-points) on 4 vCPUs (AMD EPYC), summing to 2.5 min.", "Our DFT code, r²SCAN single point, 4 runs (spin-polarised, light settings): from 10 s (10 atoms, 200 k-points) to 30 s (20 atoms, 120 k-points) on 16 vCPUs (AMD EPYC), summing to 71 s.", "Our DFT code, r²SCAN relaxation (10 atoms, 216 k-points, 7 steps): 17 s on 16 vCPUs (AMD EPYC).", "Our DFT code, r²SCAN single point with band energies (10 atoms, 288 k-points, bands at 235 k-points): 18 s on 16 vCPUs (AMD EPYC).", "Our DFT code, r²SCAN single point with density of states (10 atoms, 135 k-points, 1,080-point k-mesh for the density of states): 17 s on 16 vCPUs (AMD EPYC).", "Our DFT code, r²SCAN+SOC single point with density of states (10 atoms, 135 k-points, 1,080-point k-mesh for the density of states): 51 s on 16 vCPUs (AMD EPYC).", "Together these used 57 vCPU-minutes."]}}